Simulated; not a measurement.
{"formula": "Mn2Ni", "space_group": "Pnma", "property": "relaxed structure and formation energy", "method": {"name": "r²SCAN", "program": "dft", "known_error": "On magnetic metals in our tests, it missed measured formation enthalpies by 0.08 eV per atom and volumes by 2% on average. Its competing phases and elements may have used one too. Put on one zero, their energies agreed within 0.13 meV per atom in nine of ten, but about one magnetic run in fifty ended in another state."}, "notes": ["A learned potential took the relaxation's first steps, and DFT finished it. No distortion of lower symmetry was looked for, except any that an order of spins or orbitals brings, so the crystal may be unstable against one.", "The hull is built from a list of measured and predicted phases of these elements, in the same method. Most of those were relaxed by a learned potential and then loosely by DFT, which in a few left the potential's cell as it was.", "In our tests the cohesive energies of 22 transition metals missed by 0.4 eV per atom on average, and a compound carries its elements' errors in proportion.", "The states at the Fermi level are averaged over about 0.1 eV.", "A label such as Mn1 counts that element's sites, in the structure's order.", "The formation energy is relative to antiferromagnetic δ-Mn (lower in r²SCAN than its usual form) and ferromagnetic fcc Ni.", "Our list of phases has no other structure of this formula, so none was compared.", "r²SCAN can give a metal moments that are too large, or that the real one lacks, and can choose the wrong order.", "r²SCAN's large moments on Mn made several metals' volumes over 5% too large in our tests."], "caution": "Some of these results are doubtful; see the notes after them.", "values": {"formation_energy_eV_per_atom": -0.155, "energy_above_hull_meV_per_atom": 41, "cohesive_energy_eV_per_atom": 3.86, "band_gap_eV": 0.0, "states_at_fermi_level_per_eV_per_atom": 0.38, "unenhanced_sommerfeld_coefficient_mJ_per_K2_per_mol_of_atoms": 0.89, "density_g_per_cm3": 7.21, "volume_Å3_per_atom": 12.93, "magnetic_order": "antiferromagnetic", "kind_of_order_is_decided_in_this_method": true, "net_moment_μB_per_formula_unit": 0.0, "dimensions_of_bonding": 3, "is_polar": false, "nearest_neighbours_Å": {"Mn–Ni": 2.49}, "neighbours": {"Mn1": "5 Ni (1 at 2.49, 2 at 2.52 and 2 at 2.77 Å) and 8 Mn at 2.55 to 3.06 Å", "Mn2": "5 Ni at 2.52 to 2.59 Å and 8 Mn at 2.62 to 3.06 Å", "Ni": "10 Mn at 2.49 to 2.77 Å"}, "shortest_distances_of_other_pairs_Å": {"Ni–Ni": 3.0}, "lowest_mixture_of_other_formulas": [{"formula": "Mn3Ni2", "space_group": "P4/mmm", "share_of_atoms": 0.833, "formation_energy_eV_per_atom": -0.235, "structure_is_by_analogy": true}, {"formula": "Mn", "share_of_atoms": 0.167}], "energy_above_that_mixture_meV_per_atom": 41}, "structure": {"cell": {"a": 5.025, "b": 4.076, "c": 7.577}, "sites": [["Mn", "4c", 0.0826, 0.25, 0.2785], ["Mn", "4c", 0.1528, 0.25, 0.9363], ["Ni", "4c", 0.1539, 0.25, 0.603]], "relaxed_in": "r²SCAN", "before_relaxation": {"source": "a calculated one from the Alexandria database", "space_group": "Pnma", "cell": {"a": 5.098, "b": 3.579, "c": 7.698}, "sites": [["Mn", "4c", 0.1165, 0.25, 0.2458], ["Mn", "4c", 0.139, 0.25, 0.9073], ["Ni", "4c", 0.1316, 0.25, 0.5798]]}}, "notes_on_the_results": {"notes": ["In its magnetic order, a distortion strains the crystal by up to 0.2% and shifts atoms by up to 0.09 Å, which is averaged out in the structure that is given."]}, "run_times": {"relaxation_and_ground_state": ["The learned potential PET-OMat, first guess at the structure, which DFT may not use (12 atoms): 7 s on 4 vCPUs (Intel Xeon).", "r²SCAN single point, 49 runs (spin-polarised): from 19 s (12 atoms, 105 k-points) to 2.1 min (12 atoms, 280 k-points, light settings) on 4 vCPUs, summing to 39 min.", "r²SCAN single point, 26 runs (spin-polarised): from 7 s (12 atoms, 280 k-points, light settings) to 33 s (24 atoms, 288 k-points) on 16 vCPUs, summing to 7.4 min.", "r²SCAN single point, 2 runs (24 atoms, 144 k-points, spin-polarised, light settings): 3 s each on one H100 GPU.", "r²SCAN relaxation, 6 runs (spin-polarised): from 26 s (12 atoms, 240 k-points, 8 steps) to 2.0 min (24 atoms, 128 k-points, 19 steps) on 16 vCPUs, summing to 6.4 min.", "r²SCAN relaxation, 2 runs (12 atoms, spin-polarised, 4 steps): 90 s (240 k-points) and 2.2 min (560 k-points) on 4 vCPUs (Intel Xeon).", "r²SCAN single point (12 atoms, 280 k-points, spin-polarised, light settings): 15 s on 16 vCPUs (AMD EPYC).", "r²SCAN single point with band energies (24 atoms, 288 k-points, bands at 228 k-points, spin-polarised): 70 s on 16 vCPUs (AMD EPYC).", "Together these used 6.9 vCPU-hours and 6 s of an H100."]}}